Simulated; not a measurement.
{"formula": "ZnSnAsP", "space_group": "I2_12_12_1", "property": "surface energy and band edges", "of": {"face": "(1 0 1)", "terminations": ["half a plane of P, with Zn at 0.69 Å beneath it as cut", "half a plane of P, with Zn at 0.69 Å beneath it as cut"]}, "method": {"name": "r²SCAN on a slab, with HSE06 for the band edges that are marked so", "program": "dft", "known_error": "In our tests on ten faces, ionisation energies were on average 0.4 eV off in HSE06 and 0.8 in r²SCAN, and up to 1.1 and 1.7 too low (MgO), and seven faces' affinities 0.3 and 0.4 eV off on average, and up to 0.9 and 1.2; the surface energy is untested."}, "notes": ["The cut leaves half of one plane on each side, and a face that ends in a whole plane can have very different values.", "The cut breaks 5.4 Zn–As (2.46 Å), 2.7 Sn–P (2.54 Å) and 2.7 Zn–P (2.38 Å) bonds per nm², for the two new faces together.", "The slab's two sides end in the same planes, but their atoms may lie differently, so its energy and stress are their means, and any pair of numbers has one for each.", "The slab is bare and stoichiometric. A learned potential (PET-OMat) chose its cut and starting positions, from which r²SCAN relaxed it, with its middle held. A reconstruction may have been missed.", "The values leave out spin–orbit coupling."], "caution": "Some of these results are doubtful; see the notes after them.", "values": {"mean_surface_energy_J_per_m2": 0.78, "ionisation_energy_eV": [4.91, 4.82], "electron_affinity_eV": [4.16, 4.07], "ionisation_energy_hse06_eV": [5.09, 5.0], "electron_affinity_hse06_eV": [3.94, 3.85], "mean_tensile_surface_stress_averaged_over_directions_N_per_m": 1.1, "outer_atoms_move_out_from_slab_middle_A": [{"P": -0.3}, {"P": -0.09}]}, "structure": {"cell": {"a": 5.737, "b": 5.766, "c": 11.557}, "sites": [["Zn", "4c", 0, 0.25, 0.1164], ["Sn", "4c", 0, 0.25, 0.6236], ["As", "4a", 0.779, 0, 0.25], ["P", "4b", 0.25, 0.0169, 0]], "relaxed_in": "r²SCAN", "starting_structure": "a calculated one, made by putting other elements into a structure from the Materials Project or the Crystallography Open Database and relaxing it with the learned potential PET-OMat", "slab": {"atoms": 64, "thickness_A": 20.6, "surface_cell": {"a": 7.07, "b": 10.79, "gamma": 102.6}}}, "ground_state": {"method": "r²SCAN", "program": "dft", "energy_above_hull_meV_per_atom": 5, "magnetic_order": "none"}, "notes_on_the_results": {"notes": ["Relaxing forms new As–P bonds of 2.35 Å.", "It moves Zn atoms by up to 1.5 Å, so the values are of a face that has rearranged, and may no longer end as it was cut.", "Another cut of this face gives 0.89 J/m², as the mean of its two sides.", "The remaining notes are on the crystal's structure and ground state.", "At its size, the gap in r²SCAN is typically 20 to 40% too narrow, by our tests, and can be under half the real one."]}, "run_times": {"this_property": ["The learned potential PET-OMat, first guess at the structure, which DFT may not use (8 atoms): 8 s on 4 vCPUs (Intel Xeon).", "The learned potential PET-OMat, screening and relaxations of candidate slabs, 4 runs (at most 128 atoms): from 44 s (1 face) to 5.2 min (14 faces) on 16 vCPUs, summing to 8.6 min.", "r²SCAN single point, 34 runs: from 14 s (24 atoms, 12 k-points, cell with vacuum) to 8.8 min (112 atoms, 24 k-points, cell with vacuum) on 16 vCPUs (AMD EPYC), summing to 57 min.", "r²SCAN single point, 7 runs: from 19 s (8 atoms, 140 k-points) to 91 s (16 atoms, 84 k-points) on 4 vCPUs (AMD EPYC), summing to 5.0 min.", "r²SCAN relaxation in a fixed cell, 11 runs (cell with vacuum): from 38 s (24 atoms, 16 k-points, 6 steps) to 2.6 min (64 atoms, 12 k-points, 8 steps) on 16 vCPUs (AMD EPYC), summing to 19 min.", "r²SCAN single point with band energies, 4 runs (64 atoms, cell with vacuum): from 1.9 min to 2.4 min (both of those: 12 k-points, bands at 17 k-points) on 16 vCPUs (AMD EPYC), summing to 8.6 min.", "r²SCAN single point with band energies, 2 runs (8 atoms, bands at 1 k-point): 9 s (75 k-points) and 10 s (5×5×5 k-mesh) on 4 vCPUs (AMD EPYC).", "HSE06 single point with band energies (8 atoms, 75 k-points, bands at 1 k-point): 19 s on 16 vCPUs (AMD EPYC).", "HSE06 single point, 4 runs (cell with vacuum): from 11 min (24 atoms, 12 k-points) to 76 min (48 atoms, 6 k-points) on 16 vCPUs (AMD EPYC), summing to 3.2 h.", "HSE06 single point (48 atoms, 6 k-points, cell with vacuum): 31 min on 32 vCPUs (AMD EPYC).", "Together these used 92 vCPU-hours.", "These runs were for 8 cuts of its faces together."]}}